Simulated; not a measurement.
{"formula": "EuAsO2Br", "space_group": "P2_1/m", "property": "Bader charges", "method": {"name": "r²SCAN, with Bader's analysis of the density", "program": "our DFT code", "known_error": "In our tests on over 100 crystals, our DFT code's and VASP's mean charges of an element differed by 0.01 e in the median, and by about 0.3 e at most, in perchlorates, where our DFT code's match a calculation with all the electrons."}, "notes": ["Sites are numbered by element in the order of the structure's list, and are given only where an element's atoms differ by 0.05 e or more.", "A Bader charge is not an oxidation state: in a salt it's usually smaller, and in an alloy it also counts how the atoms share the space.", "Our own script averages the atoms' charges, and gives any maximum of the density on a bond between two like atoms of a non-metal or metalloid to those atoms.", "The remaining notes are on the crystal's structure and ground state.", "r²SCAN can make the volume of a compound of divalent Eu 5% too small.", "r²SCAN puts europium's filled 4f states too high, so the real gap may be much wider than r²SCAN's.", "r²SCAN can choose the wrong magnetic order, or give one to a crystal that really has none."], "caution": "The crystal's structure or ground state is in some doubt; see the notes after the results.", "structure": {"cell": {"a": 7.112, "b": 4.164, "c": 7.175, "beta": 103.66}, "sites": [["Eu", "2e", 0.1945, 0.25, 0.4242], ["As", "2e", 0.1254, 0.25, 0.9141], ["O", "2e", 0.9511, 0.25, 0.0668], ["O", "2e", 0.9873, 0.25, 0.6755], ["Br", "2e", 0.5727, 0.25, 0.2934]], "relaxed_in": "r²SCAN", "starting_structure": "a calculated one from the Open Quantum Materials Database"}, "values": {"mean_charges_e": {"Eu": 1.6, "As": 1.72, "O": -1.27, "Br": -0.77}, "charges_of_unlike_sites_e": {"O1": -1.22, "O2": -1.33}, "mean_basin_volumes_Å3": {"Eu": 19.6, "As": 16.8, "O": 14.1, "Br": 38.4}}, "ground_state": {"method": "r²SCAN", "program": "our DFT code", "energy_above_hull_meV_per_atom": 78, "magnetic_order": "ferromagnetic", "kind_of_order_is_decided_in_this_method": false}, "notes_on_the_results": {"notes": ["The remaining notes are on the crystal's structure and ground state.", "The magnetic order is undecided, since the lowest states are too close to rank with confidence."]}, "run_times": {"this_property": ["Our DFT code, r²SCAN single point with Bader charges (10 atoms, 224 k-points, spin-polarised): 27 s on 16 vCPUs (AMD EPYC)."]}}